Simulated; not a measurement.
{"formula": "Rb2SnI6", "space_group": "Fm-3m", "property": "electric field gradients and quadrupole couplings", "method": {"name": "r²SCAN+rVV10", "program": "dft", "known_error": "In our tests on 74 crystals, 83 quadrupole couplings of various elements lay typically 10% from the measured ones, and within 25% four times in five, though small ones can be far off."}, "notes": ["The gradients are for atoms at rest. Vzz is the tensor's principal value of largest size. A coupling is the size of eQVzz/h, for the isotope's tabulated quadrupole moment Q (Stone, IAEA, INDC(NDS)-0833, 2021).", "Spin–orbit coupling is left out, which can move the gradients at and beside Sn and I. In our tests it moved some heavy elements' by next to nothing, and Bi's in Bi₂Se₃ by over half.", "The remaining notes are on the crystal's structure and ground state.", "A real form can lie above another if it is made at high pressure or temperature. DFT can also misrank two forms, as r²SCAN puts rutile above anatase, and hcp Co above bcc.", "The ground state's two gaps alone don't show whether spin–orbit coupling has inverted the bands."], "caution": "The crystal's structure or ground state is in some doubt; see the notes after the results.", "values": {"sites": {"Rb": {"Vzz_1e21_V_per_m2": 0.0}, "Sn": {"Vzz_1e21_V_per_m2": 0.0}, "I": {"Vzz_1e21_V_per_m2": 55.1, "asymmetry": 0.0, "Vzz_axis": "along ⟨100⟩ (towards a neighbouring Sn)", "isotope": "127I", "quadrupole_coupling_size_MHz": 917, "highest_NQR_line_MHz": 275}}}, "structure": {"cell": {"a": 11.505}, "sites": [["Rb", "8c", 0.25, 0.25, 0.25], ["Sn", "4a", 0, 0, 0], ["I", "24e", 0.2489, 0, 0]], "relaxed_in": "r²SCAN+rVV10", "starting_structure": "a measured one from the Crystallography Open Database"}, "ground_state": {"method": "r²SCAN+rVV10", "program": "dft", "energy_above_hull_meV_per_atom": 11, "magnetic_order": "none"}, "notes_on_the_results": {"notes": ["Among the atoms of I, Vzz lies along 3 different directions.", "By Löwdin's projections, I's p orbital along the axis of Vzz holds 1.50 electrons, and the two across it 1.93 each on average. These counts move charge from anions to cations, so they compare only between sites with like neighbours, and to about 0.03 electron. In our tests such counts followed large changes of a gradient, but not always those of about 10%.", "The remaining notes are on the crystal's structure and ground state.", "The crystal lies 11 meV per atom above another structure of this formula, one from Alexandria in space group P2_1/c.", "In r²SCAN+rVV10, a gap as narrow as this crystal's is often half the real one, or less."]}, "run_times": {"this_property": ["r²SCAN+rVV10 single point with electric field gradients (9 atoms, 5×5×5 k-mesh): 23 s on 4 vCPUs (Intel Xeon).", "r²SCAN+rVV10 single point (9 atoms, 5×5×5 k-mesh): 31 s on 4 vCPUs (Intel Xeon).", "Together these used 3.6 vCPU-minutes."]}}